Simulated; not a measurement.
{"formula": "Na2SiO3", "space_group": "Cmc2_1", "property": "Seebeck coefficient against doping and temperature", "of": {"carriers": "electrons"}, "method": {"name": "Boltzmann equation at a constant relaxation time, on r²SCAN's bands with spin–orbit coupling", "program": "The DFT code and BoltzTraP2 26.3.1", "known_error": "In our only tests with gaps over 1 eV in r²SCAN, on three oxides and TiCoSb, whose gaps reach 2.2 eV, it fell short of all 14 measured coefficients, typically by a third."}, "notes": ["BoltzTraP2 interpolated the bands from 129 k-points that symmetry leaves distinct, and misses further points near the edges by about 2 meV.", "Each mass is that of one parabolic band with as many electrons and the same conductivity or Seebeck coefficient.", "The values without an axis are for grains of all orientations side by side.", "While one sign of carrier conducts, the coefficient depends on how the relaxation time changes with energy, and not on its length. The second set of values has scattering in proportion to the density of states, which in doped crystals missed measurements by more, nearly always falling short, and sometimes had the wrong sign.", "The highest power factor is sought among the dopings of 10¹⁷ to 10²¹ per cm³ that give the coefficient the carriers' own sign, and leave the Fermi level within 0.5 eV of the gap.", "Doping only moves the Fermi level in the static crystal's bands, which is crude at 10²¹ per cm³. Phonon drag and polarons are left out, and whether the crystal can be so doped or so heated isn't calculated.", "The remaining notes are on the crystal's structure and ground state.", "The gap in r²SCAN is typically 20 to 30% too narrow, by our tests."], "caution": "Some of these results are doubtful; see the notes after them.", "values": {"net_doping_per_cm3": [1e+18, 1e+19, 1e+20, 1e+21], "seebeck_coefficient_microvolt_per_K": {"300 K": [-398, -208, -66, null], "600 K": [-489, -293, -120, null], "900 K": [-542, -345, -162, null]}, "seebeck_coefficient_with_scattering_by_density_of_states_microvolt_per_K": {"300 K": [-349, -166, -43, null], "600 K": [-440, -247, -86, null], "900 K": [-493, -297, -121, null]}, "seebeck_coefficient_by_axis_microvolt_per_K": {"a": {"300 K": [-399, -208, -66, null], "600 K": [-489, -293, -120, null], "900 K": [-542, -345, -162, null]}, "b": {"300 K": [-398, -208, -66, null], "600 K": [-489, -293, -121, null], "900 K": [-542, -346, -162, null]}, "c": {"300 K": [-398, -208, -66, null], "600 K": [-488, -293, -120, null], "900 K": [-542, -345, -162, null]}}, "conductivity_over_relaxation_time_1e18_per_ohm_m_s": {"300 K": [0.058, 0.58, 5.6, null], "600 K": [0.057, 0.57, 5.5, null], "900 K": [0.056, 0.56, 5.4, null]}, "conductivity_over_relaxation_time_by_axis_1e18_per_ohm_m_s": {"a": {"300 K": [0.057, 0.57, 5.5, null], "600 K": [0.056, 0.56, 5.4, null], "900 K": [0.055, 0.55, 5.4, null]}, "b": {"300 K": [0.06, 0.59, 5.7, null], "600 K": [0.058, 0.58, 5.7, null], "900 K": [0.057, 0.57, 5.6, null]}, "c": {"300 K": [0.058, 0.57, 5.5, null], "600 K": [0.056, 0.56, 5.5, null], "900 K": [0.055, 0.55, 5.4, null]}}, "fermi_level_above_the_conduction_band_bottom_eV": {"300 K": [-0.05, 0.02, 0.16, null], "600 K": [-0.16, -0.04, 0.14, null], "900 K": [-0.29, -0.11, 0.12, null]}, "conductivity_mass_in_electron_masses": {"300 K": [0.48, 0.49, 0.5, null], "600 K": [0.5, 0.5, 0.51, null], "900 K": [0.51, 0.51, 0.52, null]}, "seebeck_mass_in_electron_masses": {"300 K": [0.48, 0.48, 0.49, null], "600 K": [0.48, 0.48, 0.49, null], "900 K": [0.49, 0.49, 0.49, null]}, "highest_power_factor_over_relaxation_time_1e10_W_per_m_K2_s": {"300 K": 2.9, "600 K": 8.1, "900 K": 15}, "doping_at_that_power_factor_per_cm3": {"300 K": 3e+19, "600 K": 8e+19, "900 K": 1e+20}, "seebeck_coefficient_at_that_power_factor_microvolt_per_K": {"300 K": -128, "600 K": -132, "900 K": -136}, "gap_of_these_bands_eV": 4.64}, "structure": {"cell": {"a": 10.514, "b": 6.064, "c": 4.795}, "sites": [["Na", "8b", 0.1654, 0.1616, 0], ["Si", "4a", 0, 0.3418, 0.4611], ["O", "4a", 0, 0.4138, 0.1223], ["O", "8b", 0.1299, 0.2116, 0.5179]], "relaxed_in": "r²SCAN", "starting_structure": "a measured one from the Crystallography Open Database"}, "ground_state": {"method": "r²SCAN", "program": "dft", "energy_above_hull_meV_per_atom": 0, "magnetic_order": "none"}, "notes_on_the_results": {"notes": ["The bands have a gap of 4.64 eV, against a gap of 4.64 eV without spin–orbit coupling.", "Within 0.3 eV of their bottom, the conduction bands have minima at Γ (one valley).", "A null Seebeck coefficient at one doping is where the Fermi level would lie over 0.5 eV beyond the gap, which wasn't calculated."]}, "run_times": {"this_property": ["r²SCAN+SOC single point with band energies, 3 runs (12 atoms, 72 k-points): from 10 s (bands at 14 k-points) to 17 s (bands at 103 k-points) on 16 vCPUs (AMD EPYC), summing to 39 s.", "BoltzTraP2, band interpolation and Boltzmann transport (12 atoms, 14 bands, 129 irreducible k-points): 8 s on 4 vCPUs (AMD EPYC).", "BoltzTraP2, band interpolation and search for valleys (12 atoms, 14 bands, 129 irreducible k-points): 3 s on 4 vCPUs (AMD EPYC).", "Together these used 11 vCPU-minutes."]}}